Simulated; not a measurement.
{"formula": "ZnF2", "space_group": "P4_2/mnm", "property": "large polarons", "method": {"name": "r²SCAN, by Fröhlich's model and Feynman's solution of it, from the band masses, the Born charges and the vibrations at Γ", "program": "dft", "known_error": "In our tests on six simple semiconductors and halides, the electrons' coupling lay within 20% of the value that follows from measurements in five (listed by Devreese, arXiv:cond-mat/0004497) and was half of it in CuCl (whose measured phonon we took from memory), and holes, edges of d or f bands and compounds of Pb, Bi or Po weren't tested."}, "notes": ["Masses are in electron masses, at the polar phonons' energy from each band edge, and α is the Fröhlich coupling. The model leaves out short-range forces, which can trap a carrier whatever its α.", "The remaining notes are on the crystal's structure and ground state.", "The gap of a halide in r²SCAN is typically 25 to 35% too narrow, by our tests."], "values": {"electron_frohlich_coupling": 3.11, "electron_polaron_binding_meV": 167, "electron_polaron_mass_m_e": 0.87, "hole_frohlich_coupling": 8.15, "hole_polaron_binding_meV": null, "hole_polaron_mass_m_e": null, "mean_longitudinal_polar_phonon_meV": 51}, "structure": {"cell": {"a": 4.704, "c": 3.126}, "sites": [["Zn", "2a", 0, 0, 0], ["F", "4f", 0.3032, 0.3032, 0]], "relaxed_in": "r²SCAN", "starting_structure": "a measured one from the Crystallography Open Database"}, "ground_state": {"method": "r²SCAN", "program": "dft", "energy_above_hull_meV_per_atom": 0, "magnetic_order": "none"}, "notes_on_the_results": {"notes": ["ε∞ is 2.42 and ε₀ is 7.53, and 1/ε∞ − 1/ε₀, as a mean over directions, is 0.280. The longitudinal polar modes that screen most lie between 28 and 63 meV.", "Electrons, at Γ: the conductivity mass is 0.45, and α uses ⟨√m⟩² = 0.45. Summed over the polar modes, α is 3.11, and with a mean phonon of 51 meV the length √(ħ/2mω) is 12.8 Å. The polaron is bound by 167 meV, and its mass is 0.87.", "Holes, at Γ: the conductivity mass is 3.0, and α uses ⟨√m⟩² = 3.1. Summed over the polar modes, α is 8.15, and with a mean phonon of 51 meV the length √(ħ/2mω) is 4.9 Å. The polaron is bound by 510 meV, and its mass is 110. The polaron's binding and mass count as no value, since so strongly coupled a carrier may well trap itself and hop, which a large polaron's model doesn't describe. Another valley, 0.06 eV further from the gap, is left out."]}, "run_times": {"this_property": ["r²SCAN DFPT Γ-point phonons, permittivity and Born charges with their ground state (6 atoms, 128 k-points): 58 s on 4 vCPUs (Intel Xeon).", "r²SCAN single point with band energies, 4 runs (6 atoms, 128 k-points): from 2 s (bands at 7 k-points) to 3 s (bands at 34 k-points) on 4 vCPUs (AMD EPYC), summing to 11 s.", "Together these used 4.6 vCPU-minutes."]}}